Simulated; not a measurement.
{"formula": "GaGeTe", "space_group": "R-3m", "property": "Seebeck coefficient against doping and temperature", "of": {"carriers": "holes"}, "method": {"name": "Boltzmann equation at a constant relaxation time, on HSE06's bands with spin–orbit coupling, as our own script fitted them to its levels and r²SCAN's", "program": "The DFT code and BoltzTraP2 26.3.1", "known_error": "In our tests on 16 doped crystals with gaps under 1 eV in r²SCAN, it missed 66 measured coefficients by 20 μV/K in the median, and nine in ten by under 70. Our checks add no k-points between the lines that a note describes, so a value can occasionally be off by several times what they show, above all where many bands cross near an edge, as in a supercell."}, "notes": ["Each mass is that of one parabolic band with as many holes and the same conductivity or Seebeck coefficient. Those are of the holes alone, and count the undoped crystal's own among them.", "The values without an axis are for grains of all orientations side by side.", "While one sign of carrier conducts, the coefficient depends on how the relaxation time changes with energy, and not on its length. The second set of values has scattering in proportion to the density of states, which in doped crystals missed measurements by more, nearly always falling short, and sometimes had the wrong sign.", "The highest power factor is sought among the dopings of 10¹⁷ to 10²¹ per cm³ that give the coefficient the carriers' own sign, and leave the Fermi level within 0.5 eV of the gap.", "Doping only moves the Fermi level in the static crystal's bands, which is crude at 10²¹ per cm³. Phonon drag and polarons are left out, and whether the crystal can be so doped or so heated isn't calculated.", "The remaining notes are on the crystal's structure and ground state.", "Without spin–orbit coupling, a narrow gap in r²SCAN+rVV10 of a compound of Sb, Te, Hg or Tl can be too wide as well as too narrow."], "caution": "Some of these results are doubtful; see the notes after them.", "structure": {"cell": {"a": 4.05, "c": 35.078}, "sites": [["Ga", "6c", 0, 0, 0.2472], ["Ge", "6c", 0, 0, 0.178], ["Te", "6c", 0, 0, 0.3835]], "relaxed_in": "r²SCAN+rVV10", "starting_structure": "a calculated one from the Materials Project"}, "values": {"net_doping_per_cm3": [1e+18, 1e+19, 1e+20, 1e+21], "seebeck_coefficient_microvolt_per_K": {"300 K": [328, 153, 47, null], "600 K": [430, 240, 91, null], "900 K": [369, 296, 130, null]}, "seebeck_coefficient_with_scattering_by_density_of_states_microvolt_per_K": {"300 K": [263, 99, 18, null], "600 K": [362, 176, 43, null], "900 K": [388, 228, 70, null]}, "seebeck_coefficient_by_axis_microvolt_per_K": {"a": {"300 K": [330, 158, 53, null], "600 K": [439, 250, 103, null], "900 K": [246, 309, 146, null]}, "c": {"300 K": [327, 152, 44, null], "600 K": [426, 236, 86, null], "900 K": [430, 290, 123, null]}}, "conductivity_over_relaxation_time_1e18_per_ohm_m_s": {"300 K": [0.13, 1.2, 9.1, null], "600 K": [0.11, 1.1, 8.7, null], "900 K": [0.12, 0.96, 8.2, null]}, "conductivity_over_relaxation_time_by_axis_1e18_per_ohm_m_s": {"a": {"300 K": [0.051, 0.48, 4.1, null], "600 K": [0.046, 0.45, 4.0, null], "900 K": [0.058, 0.43, 3.9, null]}, "c": {"300 K": [0.29, 2.7, 19, null], "600 K": [0.24, 2.3, 18, null], "900 K": [0.24, 2.0, 17, null]}}, "undoped_seebeck_coefficient_microvolt_per_K": {"600 K": -94, "900 K": -107}, "undoped_seebeck_coefficient_with_scattering_by_density_of_states_microvolt_per_K": {"600 K": 460, "900 K": 279}, "undoped_seebeck_coefficient_by_axis_microvolt_per_K": {"a": {"600 K": -473, "900 K": -372}, "c": {"600 K": 277, "900 K": 178}}, "undoped_conductivity_over_relaxation_time_1e18_per_ohm_m_s": {"600 K": 0.0028, "900 K": 0.067}, "undoped_conductivity_over_relaxation_time_by_axis_1e18_per_ohm_m_s": {"a": {"600 K": 0.0021, "900 K": 0.052}, "c": {"600 K": 0.0043, "900 K": 0.096}}, "undoped_carriers_of_each_sign_per_cm3": {"600 K": 1.2e+16, "900 K": 3.2e+17}, "fermi_level_below_the_valence_band_top_eV": {"300 K": [-0.03, 0.05, 0.22, null], "600 K": [-0.13, 0.0, 0.21, null], "900 K": [-0.24, -0.06, 0.18, null]}, "conductivity_mass_in_electron_masses": {"300 K": [0.22, 0.23, 0.31, null], "600 K": [0.25, 0.26, 0.32, null], "900 K": [0.29, 0.29, 0.34, null]}, "seebeck_mass_in_electron_masses": {"300 K": [0.27, 0.29, 0.34, null], "600 K": [0.31, 0.31, 0.35, null], "900 K": [0.33, 0.33, 0.36, null]}, "highest_power_factor_over_relaxation_time_1e10_W_per_m_K2_s": {"300 K": 2.9, "600 K": 7.8, "900 K": 14}, "doping_at_that_power_factor_per_cm3": {"300 K": 1e+19, "600 K": 4e+19, "900 K": 9e+19}, "seebeck_coefficient_at_that_power_factor_microvolt_per_K": {"300 K": 130, "600 K": 137, "900 K": 139}, "gap_of_these_bands_eV": 0.8}, "ground_state": {"method": "r²SCAN+rVV10", "program": "dft", "energy_above_hull_meV_per_atom": 0, "magnetic_order": "none"}, "notes_on_the_results": {"notes": ["The bands are r²SCAN's, corrected by a fit to HSE06's own levels at 50 k-points. Near the edges the fit misses a point that is left out of it by about 2 meV, on average.", "The bands have a gap of 0.80 eV, against a gap of 0.48 eV in r²SCAN with spin–orbit coupling. HSE06 was made self-consistent on a thin k-mesh, which can widen a narrow gap by about 0.05 eV.", "Within 0.3 eV of their top, the valence bands have maxima at the zone-boundary point k = (0, 0, 1.5) (one valley). Here k is in the reciprocal axes of the conventional cell. Valleys with a barrier of under 15 meV between them count as one. Where two bands cross, the interpolation can make the crossing look like a valley.", "The sums count the calculated bands' states within 1.2 eV of the band edges, with BoltzTraP2's limit on the Fermi function's argument (fd._FD_XMAX) set to 60. For the second set, our script finds the mean squared velocity at each energy in bins of 0.005 meV, on up to eight randomly shifted k-meshes.", "BoltzTraP2 interpolated the bands from 1,100 k-points that symmetry leaves distinct, and misses further points near the edges by about 1 meV. The crystal's lattice planes lie up to 11.7 Å apart, so each k-point near a band edge was put on a line of 16 across the zone, at right angles to those planes. As a check, the sums were repeated with lines of half as many, and with a Fourier series that is smoother from one line to the next, each time with other random shifts. That changes the given tables of Seebeck coefficients and conductivities by 1% or less, with a coefficient's size taken as at least 86 μV/K and at most 500.", "The undoped crystal's own electrons and holes change the coefficient by 10 μV/K or more up to 10¹⁸ per cm³ at 900 K, and the second set's often at heavier doping and lower temperature too. Those values hang on the gap, and on giving electrons and holes the same relaxation time.", "The undoped values hang on the gap, and the coefficient above all on the assumption that electrons and holes have the same relaxation time. At 600 and 900 K the two sets disagree even in its sign, so the bands alone don't settle it. At 600 K they hold only for a perfect crystal, since a real one's defects can outnumber so few carriers. At 300 K so few carriers cross the gap that they aren't given.", "A null Seebeck coefficient at one doping is where the Fermi level would lie over 0.5 eV beyond the gap, which wasn't calculated."]}, "run_times": {"this_property": ["r²SCAN single point, 2 runs (6 atoms): 6 s (64 k-points) and 7 s (338 k-points) on 4 vCPUs (AMD EPYC).", "r²SCAN single point with band energies, 2 runs (6 atoms, 169 k-points): 9 s (bands at 14 k-points) and 13 s (bands at 88 k-points) on 4 vCPUs (AMD EPYC).", "r²SCAN+SOC single point with band energies, 10 runs (6 atoms, 98 k-points): from 9 s (bands at 22 k-points) to 28 s (bands at 139 k-points) on 16 vCPUs, summing to 2.9 min.", "r²SCAN+SOC single point with band energies, 2 runs (6 atoms, 98 k-points): 16 s (bands at 5 k-points) and 19 s (bands at 21 k-points) on 4 vCPUs (AMD EPYC).", "Gaussian-process model of a hybrid's correction to the bands, 3 runs: 1 s each on 4 vCPUs (Intel Xeon), summing to 3 s.", "HSE06+SOC single point with band energies, 2 runs (6 atoms, 25 k-points, light settings): 71 s (bands at 20 k-points) and 2.1 min (bands at 25 k-points) on 16 vCPUs (AMD EPYC).", "BoltzTraP2, band interpolation and Boltzmann transport, 3 runs (6 atoms, 7 bands): from 41 s to 64 s (both of those: 1,100 irreducible k-points) on 4 vCPUs (AMD EPYC), summing to 2.6 min.", "BoltzTraP2, band interpolation and search for valleys (6 atoms, 7 bands, 272 irreducible k-points): 15 s on 4 vCPUs (AMD EPYC).", "Together these used 1.9 vCPU-hours."]}}